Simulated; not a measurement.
{"material": "GaN with Ca on 8.33% of the cation sites and Hf on 8.33% of the cation sites, as a (0001) film at +2% biaxial strain", "wanted": "its permittivity, stiffness and piezoelectric constants", "series": ["GaN with 4 X on cation sites and 4 Hf on cation sites, in a cell of 48 formula units, as a film at +2% strain: the element X changes", "GaN with 4 Ca on cation sites and 4 X on cation sites, in a cell of 48 formula units, as a film at +2% strain: the element X changes", "GaN with 4 Ca on cation sites and 4 Hf on cation sites, in a cell of 48 formula units, as a film: the strain changes", "GaN with n Ca on cation sites and n Hf on cation sites, in a cell of 48 formula units, as a film at +2% strain: the number n changes"], "method": "Plane-wave PAW DFT in our DFT code, at 0 K, in a neutral periodic cell of 48 formula units, Ga40Ca4Hf4N48, with a smooth cutoff centred at 570 eV (510 in HSE06). Structures were searched with the learned potential PET-MAD, and relaxed on the forces of r²SCAN+rVV10. The cations are in one fixed quasi-random arrangement. The film is a bulk cell with no surfaces, whose plane is held at this strain from the same composition's stress-free wurtzite phase (positive is tensile). Its height is free. Values in r²SCAN, PBEsol and LDA are each relaxed again in that functional, on its own lattice. Gaps are between the last filled and the first empty level on four k-points that include Γ, after a search for lower electronic states, and HSE06's are on the r²SCAN+rVV10 structures. Optical permittivities and Born charges are by perturbation theory, on k-points that our DFT code refines. The ions' harmonic response, the stiffness and the Berry phases are by finite differences on a shifted 2×2×2 k-mesh.", "definitions": "Permittivities are relative and at fixed strain, stiffnesses are at fixed field, and piezoelectric constants are the proper ones. All are those of one domain, with no part from moving walls, hopping defects or a change of phase. Axis 3 is c, from a cation to the anion that it bonds along c, and the tensors are averaged about it. d33f = e33/C33 and e31f = e31 − e33·C13/C33 are a clamped film's, kt² = e33²/(e33² + ε₀·ε33·C33), and the sound speed is the longitudinal one at open circuit. Stiffnesses are the slopes of the stress in the strained state, and C13 is that of σ3. The effective polar frequency is that at which one vibration with all the Born charges' strength would give the ions' part of the permittivity. The shifts are means along axis 3, for a field or a strain along it, and linearity is tested only there. Coordinations are Hoppe's effective ones.", "known_errors": ["Mean errors of r²SCAN+rVV10 against measurements at room temperature, with marks that were set beforehand: undoped wurtzites' stiffness, 5% on 15 values (mark 10%); undoped wurtzites' piezoelectric constants, 17% on 6 values (mark 20%); undoped wurtzites' static permittivity, 8% on 5 values (mark 15%); d33 in wurtzite alloys other than AlScN, 57% on 4 values (mark 30%), which misses; their gain in d33, 37% on 6 changes with doping (mark 50%); wurtzites' optical permittivity, 12% on 11 values (mark 10%) and 37% on 5 changes with doping (mark 50%), which misses.", "For GaN alone, the sizes were off by these amounts: static permittivity +0 to +1% (2 values); stiffness −2 to +5% (5 values); optical permittivity +1% (1 value).", "Most alloys' measured values are films' or resonators', and laboratories differ by up to about half, so that error may not all be the method's. Strained films, GaN's piezoelectric constants and hosts other than AlN, GaN and ZnO weren't checked against measurements.", "Against denser k-meshes, in three alloys, the semilocal permittivities, stiffnesses and e33 moved by 0.2% at most, and the shears' e by under 2%.", "In 8 polar cells VASP, along our DFT code's patterns of shifts, differed on average by 12.6% in the ions' part of ε33, 1.2% in e33 and 0.3% in C33.", "In 12 nitride alloys, the standard deviation between two or three quasi-random arrangements was 0 to 8% in e33, 1 to 12% in d33f and 0 to 5% in ε33."], "phases": {"wurtzite": {"static_permittivity_33": {"r²SCAN+rVV10": 12.78, "r²SCAN": 12.86, "PBEsol": 13.68, "LDA": 13.18}, "static_permittivity_11": {"r²SCAN+rVV10": 10.93, "r²SCAN": 11.05, "PBEsol": 11.6, "LDA": 11.16}, "optical_permittivity_33": {"r²SCAN+rVV10": 5.86, "r²SCAN": 5.85, "PBEsol": 6.45, "LDA": 6.26}, "optical_permittivity_11": {"r²SCAN+rVV10": 5.78, "r²SCAN": 5.77, "PBEsol": 6.31, "LDA": 6.15}, "e33_C_per_m2": {"r²SCAN+rVV10": 1.51, "r²SCAN": 1.43, "PBEsol": 1.5, "LDA": 1.58}, "e31_C_per_m2": {"r²SCAN+rVV10": -0.31, "r²SCAN": -0.26, "PBEsol": -0.3, "LDA": -0.34}, "e15_C_per_m2": {"r²SCAN+rVV10": -0.2, "r²SCAN": -0.17, "PBEsol": -0.19, "LDA": -0.22}, "d33f_pm_per_V": {"r²SCAN+rVV10": 5.68, "r²SCAN": 5.43, "PBEsol": 6.0, "LDA": 5.94}, "e31f_C_per_m2": {"r²SCAN+rVV10": -0.88, "r²SCAN": -0.79, "PBEsol": -0.87, "LDA": -0.96}, "thickness_coupling_kt2_percent": {"r²SCAN+rVV10": 7.0, "r²SCAN": 6.4, "PBEsol": 6.9, "LDA": 7.4}, "C33_GPa": {"r²SCAN+rVV10": 265, "r²SCAN": 264, "PBEsol": 249, "LDA": 266}, "C11_GPa": {"r²SCAN+rVV10": 274, "r²SCAN": 271, "PBEsol": 259, "LDA": 277}, "C12_GPa": {"r²SCAN+rVV10": 112, "r²SCAN": 107, "PBEsol": 105, "LDA": 114}, "C13_GPa": {"r²SCAN+rVV10": 101, "r²SCAN": 97, "PBEsol": 96, "LDA": 104}, "C44_GPa": {"r²SCAN+rVV10": 86, "r²SCAN": 86, "PBEsol": 81, "LDA": 84}, "sound_speed_along_c_km_per_s": {"r²SCAN+rVV10": 6.85, "r²SCAN": 6.83, "PBEsol": 6.65, "LDA": 6.78}, "gap_eV": {"r²SCAN+rVV10": 1.89, "r²SCAN": 1.88, "PBEsol": 1.45, "LDA": 1.65, "HSE06": 2.75}, "lattice_constants_A": {"r²SCAN+rVV10": [3.328, 5.147], "r²SCAN": [3.335, 5.161], "PBEsol": [3.331, 5.153], "LDA": [3.3, 5.104]}, "what_explains_them_in_r²SCAN+rVV10": {"c_over_a": 1.547, "mean_u": 0.3884, "least_and_most_buckling_of_a_column_A": [0.28, 0.66], "volume_per_cation_site_A3": 24.68, "density_g_per_cm3": 6.078, "by_element": {"Ga": {"coordination": 3.9, "bond_A": 1.97, "bader_charge_e": 1.64, "born_charge_11_33_e": [2.7, 2.8], "shift_against_N_pm_per_MV_per_cm": 0.29, "shift_against_N_pm_per_percent_of_strain": 0.95}, "Ca": {"coordination": 4.0, "bond_A": 2.29, "bader_charge_e": 1.47, "born_charge_11_33_e": [2.14, 2.4], "shift_against_N_pm_per_MV_per_cm": 0.43, "shift_against_N_pm_per_percent_of_strain": 2.8}, "Hf": {"coordination": 4.1, "bond_A": 2.073, "bader_charge_e": 2.36, "born_charge_11_33_e": [3.51, 4.31], "shift_against_N_pm_per_MV_per_cm": 0.45, "shift_against_N_pm_per_percent_of_strain": 2.0}, "N": {"coordination": 3.8, "bond_A": 1.986, "bader_charge_e": -1.69, "born_charge_11_33_e": [-2.72, -2.89]}}, "mean_stress_in_the_plane_GPa": 6.6, "effective_polar_frequency_11_33_per_cm": [497, 456], "ions'_part_of_the_permittivity_33": {"linear": 6.92, "between fields of ±1 MV/cm": 6.92}, "with_the_ions_clamped": {"e33_C_per_m2": -0.75, "C33_GPa": 381}, "ions'_part_of_e33_C_per_m2": {"linear": 2.25, "between strains of ±0.5%": 2.25}}}}, "changes": {"from": "GaN with Ca on 8.33% of the cation sites and Hf on 8.33% of the cation sites, as a (0001) film at 0% biaxial strain", "the wurtzite phase's static permittivity along c": {"r²SCAN+rVV10": 0.54, "r²SCAN": 0.51, "PBEsol": 0.63, "LDA": 0.62, "methods_agree_on_the_sign": "yes"}, "the wurtzite phase's e33, in C/m²": {"r²SCAN+rVV10": 0.38, "r²SCAN": 0.37, "PBEsol": 0.4, "LDA": 0.41, "methods_agree_on_the_sign": "yes"}, "the wurtzite phase's d33 with its plane clamped, in pm/V": {"r²SCAN+rVV10": 1.92, "r²SCAN": 1.87, "PBEsol": 2.1, "LDA": 2.04, "methods_agree_on_the_sign": "yes"}, "the wurtzite phase's thickness coupling kt², in %": {"r²SCAN+rVV10": 3.2, "r²SCAN": 3.1, "PBEsol": 3.3, "LDA": 3.4, "methods_agree_on_the_sign": "yes"}, "the wurtzite phase's C33, in GPa": {"r²SCAN+rVV10": -34, "r²SCAN": -33, "PBEsol": -34, "LDA": -35, "methods_agree_on_the_sign": "yes"}}, "r²SCAN+rVV10_structure_of_the_wurtzite_phase": {"cell_A": [[9.983, 0.0, 0.0], [0.0, 11.527, 0.0], [0.0, 0.0, 10.293]], "fractional_positions": {"Ga": "0.0006 0.9991 0.0000; 0.1647 0.2462 0.9970; 0.0009 0.1627 0.2511; 0.1599 0.4066 0.2513; 0.9968 0.9989 0.5030; 0.1616 0.2503 0.5033; 0.9976 0.1667 0.7499; 0.1630 0.4108 0.7490; 0.0065 0.5021 0.9962; 0.1574 0.7557 0.0025; 0.0004 0.6708 0.2565; 0.1578 0.9228 0.2527; 0.9954 0.5005 0.5072; 0.1552 0.7563 0.5039; 0.9986 0.6684 0.7491; 0.1610 0.9197 0.7534; 0.3295 0.9970 0.0015; 0.5003 0.2539 0.0023; 0.3310 0.1724 0.2474; 0.5032 0.4042 0.2549; 0.5023 0.2441 0.4998; 0.3325 0.1569 0.7529; 0.3299 0.4915 0.0121; 0.4993 0.7513 0.9994; 0.5071 0.9273 0.2558; 0.5094 0.7550 0.5045; 0.4957 0.9156 0.7500; 0.8329 0.2512 0.9947; 0.6678 0.1599 0.2540; 0.6723 0.9970 0.5077; 0.8343 0.2462 0.5033; 0.6667 0.1670 0.7469; 0.8382 0.4192 0.7540; 0.6627 0.4995 0.9953; 0.8432 0.7506 0.9973; 0.8349 0.9240 0.2555; 0.6770 0.5014 0.5078; 0.8374 0.7530 0.5053; 0.6761 0.6723 0.7506; 0.8417 0.9149 0.7506", "Ca": "0.3324 0.0065 0.4895; 0.5034 0.4068 0.7430; 0.3301 0.6688 0.7600; 0.6666 0.0024 0.9806", "Hf": "0.3276 0.6713 0.2277; 0.3280 0.4958 0.4821; 0.8377 0.4133 0.2423; 0.6710 0.6717 0.2451", "N": "0.9973 0.0034 0.1906; 0.1607 0.2479 0.1872; 0.9986 0.1652 0.4417; 0.1459 0.4127 0.4387; 0.9986 0.0053 0.6922; 0.1638 0.2456 0.6944; 0.9975 0.1663 0.9411; 0.1674 0.4138 0.9438; 0.0086 0.5058 0.1895; 0.1524 0.7591 0.1940; 0.9959 0.6625 0.4442; 0.1420 0.9092 0.4353; 0.0013 0.4993 0.6966; 0.1447 0.7619 0.6892; 0.0037 0.6634 0.9415; 0.1639 0.9176 0.9476; 0.3319 0.0024 0.2000; 0.5045 0.2450 0.1936; 0.3298 0.2009 0.4297; 0.5171 0.4149 0.4481; 0.3270 0.9945 0.7087; 0.4968 0.2188 0.6815; 0.3336 0.1667 0.9468; 0.4947 0.4211 0.9656; 0.3314 0.4873 0.2159; 0.5032 0.7620 0.1940; 0.3322 0.6758 0.4373; 0.5238 0.9088 0.4400; 0.3104 0.4890 0.6709; 0.5221 0.7564 0.6888; 0.3278 0.6613 0.9955; 0.4751 0.9025 0.9376; 0.6712 0.0008 0.2024; 0.8343 0.2421 0.1901; 0.6710 0.1643 0.4443; 0.8353 0.4144 0.4409; 0.6727 0.9984 0.7029; 0.8343 0.2539 0.6922; 0.6655 0.1965 0.9315; 0.8370 0.4213 0.9510; 0.6619 0.4974 0.1930; 0.8431 0.7559 0.1917; 0.6739 0.6645 0.4417; 0.8349 0.9158 0.4463; 0.6914 0.5126 0.6925; 0.8378 0.7518 0.6931; 0.6689 0.6678 0.9505; 0.8580 0.9043 0.9359"}}, "run_times": ["one phase's search with PET-MAD, and its r²SCAN+rVV10 relaxations in our DFT code, 2 runs (96 atoms): 164 to 290 s each on 8 vCPUs (AMD EPYC).", "one phase's r²SCAN+rVV10 relaxations in our DFT code as a clamped film, with starts and steps from PET-MAD (96 atoms): 255 s on 8 vCPUs (Intel Xeon).", "r²SCAN+rVV10 relaxations and responses to fields and strains, for 1 phase, in our DFT code (96 atoms): 5,318 s on 16 vCPUs (AMD EPYC).", "the phases relaxed again in r²SCAN, in our DFT code, with steps from PET-MAD (96 atoms): 225 s on 8 vCPUs (Intel Xeon).", "r²SCAN relaxations and responses to fields and strains, for 1 phase, in our DFT code (96 atoms): 7,280 s on 16 vCPUs (Intel Xeon).", "the phases relaxed again in PBEsol, in our DFT code, with steps from PET-MAD (96 atoms): 98 s on 8 vCPUs (AMD EPYC).", "PBEsol relaxations and responses to fields and strains, for 1 phase, in our DFT code (96 atoms): 4,048 s on 16 vCPUs (AMD EPYC).", "the phases relaxed again in LDA, in our DFT code, with steps from PET-MAD (96 atoms): 69 s on 8 vCPUs (AMD EPYC).", "LDA relaxations and responses to fields and strains, for 1 phase, in our DFT code (96 atoms): 2,128 s on 16 vCPUs (AMD EPYC).", "HSE06 single points in our DFT code, with a search for lower electronic states (96 atoms): 15 s on one H100."]}